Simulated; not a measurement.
{"material": "amorphous Hf₀.₆Ge₀.₄O₂ on GaN", "family": "amorphous insulators on GaN and silicon carbide", "design": {"channel": "GaN", "host": "Hf", "guest": "Ge", "share": 0.4, "nitrogen": 0}, "what": "one cell of amorphous Hf₀.₆Ge₀.₄O₂", "formula": "Hf21Ge14O70", "method": "Quenched from the melt with the learned potential PET-MAD, which also gave the vibrations, and relaxed with its cell in r²SCAN (our DFT code). The gap with vibrations is from one snapshot, so its difference from the gap at rest is noisy. A gap is at Γ. It passes over one filled level for every 20 anions, and up to as many empty ones that are spread over fewer than ten atoms. The optical permittivity is from r²SCAN in VASP.", "check_against_measurements": {"summary": "Barriers for holes were compared with 18 photoemission values from three groups, mostly of simple oxides on GaN. A change of insulator within one group's values was 0.63 eV off, against 1.03 eV for predicting no change, but among the metal oxides alone it was hardly better than predicting no change. Barriers for electrons failed the same check (1.6 eV off, no better than no change), and oxynitrides, the interface's own dipole and the other properties are unchecked.", "properties": {"barrier for holes": {"bar": "missed, with an error in a change of 0.63 eV, where 0.5 was allowed and predicting no change gives 1.03", "least_change_taken_as_resolved": "0.65 eV"}}, "failed": {"barrier for electrons": "an error in a change of 1.63 eV, against a bar of 0.50 and 1.60 for predicting no change"}}, "known_limit": "Against 12 measured cases on GaN and SiC, ten of this method's conduction edges were within about 0.8 eV, as often high as low. MgO's was about 3 eV too low, and that of an oxide of Al and Ti 1.5 eV too high. So a change in the barrier for electrons between insulators was no better than predicting none.", "caveats": ["By our own rule, a cell is partly crystallised if its cations' strongest Bragg peak is over half a perfect crystal's. Glassy ones have 0.15 to 0.4 of it, and some lie between.", "The hybrid's gaps of these glasses can miss those of real films by about 2 eV either way. Silica's is 9.9 eV against a measured 8.9 (Afanas'ev and Stesmans, 2000), and MgO's barriers on GaN are 2.3 eV for holes and 0.1 for electrons, against a measured 1.2 and 2.8 (Supardan and colleagues, 2019)."], "quench_ps": 14.1, "partly_crystallised": false, "density_g_cm3": 6.969, "optical_permittivity_zz": 3.58, "gap_ev": {"r2scan": 4.106, "hse06": 5.229, "dielectric_dependent_pbe0": 6.277, "dielectric_dependent_pbe0_with_vibrations": 5.851}, "cations": {"Ge": {"anions_around": 4.286, "median_bond_angstrom": 1.782}, "Hf": {"anions_around": 6.333, "median_bond_angstrom": 2.111}}, "largest_force_left_ev_angstrom": 0.037, "structure_from_learned_potential": {"lattice_angstrom": [[11.265, 0.0, 0.0], [0.0, 11.265, 0.0], [0.0, 0.0, 11.265]], "sites_fractional": [["O", 0.8362, 0.4883, 0.8984], ["O", 0.0729, 0.802, 0.2201], ["O", 0.5763, 0.1539, 0.4668], ["O", 0.9706, 0.6201, 0.0829], ["O", 0.4942, 0.734, 0.6799], ["O", 0.7629, 0.4606, 0.5935], ["Ge", 0.1426, 0.0201, 0.6093], ["Hf", 0.587, 0.3731, 0.6274], ["Hf", 0.7758, 0.4425, 0.421], ["Ge", 0.4885, 0.5515, 0.4379], ["Ge", 0.603, 0.2427, 0.3414], ["Ge", 0.7743, 0.8733, 0.4444], ["Hf", 0.9929, 0.5944, 0.8933], ["O", 0.7452, 0.0063, 0.3612], ["O", 0.5916, 0.3096, 0.0269], ["O", 0.6767, 0.9729, 0.0812], ["Hf", 0.9043, 0.8839, 0.7871], ["O", 0.1049, 0.658, 0.7513], ["O", 0.5813, 0.0597, 0.6934], ["Hf", 0.9423, 0.1471, 0.9493], ["O", 0.3287, 0.6905, 0.8598], ["O", 0.5209, 0.8807, 0.8995], ["Hf", 0.5922, 0.9401, 0.2419], ["Ge", 0.2509, 0.763, 0.9735], ["O", 0.7632, 0.2812, 0.3277], ["O", 0.5091, 0.5642, 0.1957], ["O", 0.5709, 0.789, 0.1448], ["O", 0.2791, 0.918, 0.9607], ["O", 0.7245, 0.8768, 0.8209], ["O", 0.1013, 0.4725, 0.96], ["Hf", 0.061, 0.7623, 0.585], ["Hf", 0.8334, 0.3805, 0.7523], ["O", 0.8275, 0.1841, 0.0829], ["Hf", 0.6863, 0.8051, 0.9861], ["O", 0.9557, 0.9685, 0.9467], ["O", 0.1484, 0.9091, 0.4922], ["O", 0.1534, 0.3556, 0.5766], ["O", 0.9592, 0.3808, 0.4642], ["Ge", 0.3973, 0.5554, 0.0915], ["O", 0.4745, 0.2962, 0.2608], ["O", 0.6256, 0.6494, 0.947], ["O", 0.5, 0.518, 0.5886], ["O", 0.7433, 0.1354, 0.8749], ["Hf", 0.0905, 0.2518, 0.4268], ["O", 0.3081, 0.2807, 0.8766], ["O", 0.4281, 0.9244, 0.5699], ["O", 0.4376, 0.0245, 0.3437], ["Ge", 0.728, 0.1111, 0.7185], ["O", 0.938, 0.2526, 0.8116], ["O", 0.4786, 0.1166, 0.9647], ["Ge", 0.4039, 0.7694, 0.5607], ["O", 0.1974, 0.0189, 0.2668], ["O", 0.7359, 0.2493, 0.6516], ["Hf", 0.5857, 0.8798, 0.7106], ["O", 0.6036, 0.3709, 0.4436], ["O", 0.9291, 0.8499, 0.4441], ["O", 0.2616, 0.7231, 0.6117], ["O", 0.0801, 0.9188, 0.7097], ["O", 0.0986, 0.7523, 0.9657], ["O", 0.1803, 0.3374, 0.2871], ["Ge", 0.4249, 0.9688, 0.9794], ["O", 0.2897, 0.4794, 0.7215], ["O", 0.852, 0.0264, 0.6905], ["O", 0.9248, 0.9708, 0.1929], ["O", 0.6961, 0.8638, 0.5744], ["O", 0.4379, 0.2671, 0.635], ["Hf", 0.2824, 0.305, 0.7066], ["Hf", 0.6635, 0.6568, 0.2262], ["Hf", 0.0535, 0.9366, 0.3208], ["Hf", 0.6506, 0.4805, 0.9591], ["O", 0.3077, 0.4227, 0.1205], ["O", 0.6318, 0.1341, 0.2193], ["Ge", 0.0419, 0.4686, 0.5714], ["Hf", 0.8359, 0.1196, 0.2516], ["O", 0.2694, 0.1061, 0.6501], ["Ge", 0.2571, 0.6266, 0.7405], ["O", 0.637, 0.5733, 0.3875], ["Ge", 0.3353, 0.3346, 0.3242], ["O", 0.4594, 0.4768, 0.9699], ["O", 0.9779, 0.4781, 0.7122], ["O", 0.4284, 0.9643, 0.1382], ["Ge", 0.8884, 0.5227, 0.167], ["O", 0.9895, 0.144, 0.3293], ["O", 0.9135, 0.7543, 0.6702], ["Hf", 0.9598, 0.8158, 0.0823], ["O", 0.843, 0.5717, 0.3094], ["O", 0.7935, 0.7599, 0.1305], ["O", 0.3615, 0.4725, 0.39], ["O", 0.9702, 0.3937, 0.1778], ["O", 0.3196, 0.1871, 0.1382], ["O", 0.6465, 0.4052, 0.7957], ["Hf", 0.4228, 0.1, 0.5245], ["O", 0.4338, 0.7017, 0.4259], ["O", 0.301, 0.2119, 0.4268], ["O", 0.737, 0.5081, 0.1223], ["Hf", 0.4086, 0.2929, 0.018], ["Hf", 0.1242, 0.365, 0.0964], ["Ge", 0.3362, 0.0611, 0.2274], ["O", 0.3121, 0.6851, 0.0949], ["O", 0.0673, 0.6031, 0.5057], ["O", 0.0576, 0.1307, 0.5489], ["O", 0.0802, 0.2132, 0.03], ["O", 0.6746, 0.8035, 0.3418], ["O", 0.8778, 0.7493, 0.9176], ["Hf", 0.6554, 0.1438, 0.0262]]}, "structure_after_r2scan": {"lattice_angstrom": [[11.219, 0.158, -0.202], [0.158, 11.249, 0.151], [-0.202, 0.151, 11.12]], "sites_fractional": [["O", 0.8291, 0.4959, 0.895], ["O", 0.0768, 0.792, 0.2293], ["O", 0.578, 0.1512, 0.4569], ["O", 0.9731, 0.6175, 0.0816], ["O", 0.5058, 0.7213, 0.6781], ["O", 0.7537, 0.4682, 0.5908], ["Ge", 0.1547, 0.0163, 0.6202], ["Hf", 0.5726, 0.3915, 0.6185], ["Hf", 0.7718, 0.4412, 0.4198], ["Ge", 0.4748, 0.5558, 0.3971], ["Ge", 0.6039, 0.2449, 0.3341], ["Ge", 0.7814, 0.8716, 0.4535], ["Hf", 0.9874, 0.6012, 0.8785], ["O", 0.7508, 0.0055, 0.3668], ["O", 0.5942, 0.3114, 0.017], ["O", 0.6733, 0.9715, 0.0792], ["Hf", 0.9044, 0.8868, 0.7918], ["O", 0.1285, 0.6332, 0.7488], ["O", 0.5783, 0.0567, 0.6768], ["Hf", 0.9402, 0.1457, 0.9496], ["O", 0.3378, 0.694, 0.8634], ["O", 0.5166, 0.8897, 0.8926], ["Hf", 0.5929, 0.9421, 0.2426], ["Ge", 0.2463, 0.7667, 0.9644], ["O", 0.7637, 0.2804, 0.3245], ["O", 0.4932, 0.5739, 0.2231], ["O", 0.5706, 0.7891, 0.1437], ["O", 0.2742, 0.9214, 0.9515], ["O", 0.7237, 0.8895, 0.8224], ["O", 0.094, 0.4723, 0.9515], ["Hf", 0.0735, 0.7567, 0.5985], ["Hf", 0.8229, 0.3871, 0.7506], ["O", 0.8269, 0.1782, 0.0817], ["Hf", 0.6871, 0.8078, 0.9851], ["O", 0.9565, 0.9671, 0.9494], ["O", 0.1565, 0.9082, 0.5018], ["O", 0.1597, 0.3632, 0.5879], ["O", 0.9585, 0.3813, 0.4706], ["Ge", 0.3838, 0.5595, 0.1082], ["O", 0.4772, 0.3063, 0.2456], ["O", 0.6204, 0.6596, 0.9334], ["O", 0.4821, 0.5295, 0.5562], ["O", 0.7374, 0.1328, 0.8672], ["Hf", 0.0918, 0.2534, 0.4332], ["O", 0.3074, 0.2857, 0.8889], ["O", 0.4347, 0.9139, 0.5698], ["O", 0.4419, 0.0158, 0.3454], ["Ge", 0.7231, 0.1139, 0.7082], ["O", 0.9292, 0.2549, 0.8118], ["O", 0.472, 0.1212, 0.9697], ["Ge", 0.413, 0.7571, 0.5524], ["O", 0.196, 0.0087, 0.2621], ["O", 0.7243, 0.257, 0.6482], ["Hf", 0.5838, 0.8742, 0.7076], ["O", 0.6013, 0.3707, 0.4363], ["O", 0.9369, 0.8449, 0.46], ["O", 0.2731, 0.7131, 0.61], ["O", 0.0847, 0.916, 0.7176], ["O", 0.0926, 0.755, 0.9532], ["O", 0.1653, 0.3343, 0.2841], ["Ge", 0.4196, 0.973, 0.9751], ["O", 0.3331, 0.4707, 0.7318], ["O", 0.8499, 0.0282, 0.683], ["O", 0.9268, 0.9672, 0.1993], ["O", 0.7077, 0.8524, 0.584], ["O", 0.4433, 0.2661, 0.6351], ["Hf", 0.2918, 0.3011, 0.7131], ["Hf", 0.6693, 0.6622, 0.2322], ["Hf", 0.0597, 0.9276, 0.3273], ["Hf", 0.6448, 0.4904, 0.9523], ["O", 0.2981, 0.4249, 0.1275], ["O", 0.6317, 0.1326, 0.2152], ["Ge", 0.0407, 0.4719, 0.5761], ["Hf", 0.8395, 0.1185, 0.2566], ["O", 0.2855, 0.0969, 0.66], ["Ge", 0.2833, 0.6149, 0.7426], ["O", 0.6384, 0.5753, 0.3881], ["Ge", 0.3268, 0.3278, 0.3061], ["O", 0.4586, 0.4865, 0.9937], ["O", 0.9688, 0.4813, 0.7118], ["O", 0.4239, 0.9647, 0.1359], ["Ge", 0.8848, 0.5228, 0.161], ["O", 0.9934, 0.139, 0.3415], ["O", 0.9375, 0.7367, 0.706], ["Hf", 0.9616, 0.8113, 0.0882], ["O", 0.8459, 0.5668, 0.307], ["O", 0.7967, 0.7602, 0.1376], ["O", 0.3474, 0.4656, 0.3737], ["O", 0.9564, 0.3852, 0.1616], ["O", 0.3144, 0.1956, 0.1564], ["O", 0.6356, 0.4179, 0.7892], ["Hf", 0.435, 0.0967, 0.53], ["O", 0.4253, 0.7115, 0.4059], ["O", 0.3048, 0.2087, 0.4227], ["O", 0.7284, 0.5172, 0.1197], ["Hf", 0.4133, 0.2989, 0.0322], ["Hf", 0.115, 0.3623, 0.091], ["Ge", 0.3334, 0.0557, 0.2312], ["O", 0.2994, 0.691, 0.0982], ["O", 0.0615, 0.607, 0.507], ["O", 0.0715, 0.1377, 0.5661], ["O", 0.08, 0.2077, 0.0295], ["O", 0.6816, 0.8049, 0.3469], ["O", 0.8679, 0.7548, 0.9252], ["Hf", 0.6552, 0.1431, 0.0192]]}, "run_times": ["r²SCAN and HSE06 on the channel's crystal in our DFT code (4 atoms): 11 s on 16 vCPUs (Intel Xeon).", "melt, quench and vibrations of the glass with PET-MAD, 6 runs (105 atoms): 2,201 to 2,334 s each on 4 vCPUs (AMD EPYC).", "r²SCAN relaxation of the glass in our DFT code, 6 runs (105 atoms): 218 to 777 s each on 16 vCPUs (AMD EPYC, Intel Xeon).", "levels of the glass in our DFT code, once with HSE06 and twice with dielectric-dependent PBE0, 6 runs (105 atoms): 454 to 1,635 s each on 16 vCPUs (AMD EPYC, Intel Xeon).", "melt and quench of the insulator on the channel with PET-MAD, 10 runs (288 atoms): 1,065 to 1,591 s each on 16 vCPUs (AMD EPYC).", "r²SCAN relaxation of the stack in our DFT code, 10 runs (378 atoms): 314 to 1,079 s each on 16 vCPUs (AMD EPYC, Intel Xeon)."]}